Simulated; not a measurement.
{"formula": "Ca5Cu3", "space_group": "P4/mmm", "property": "plasma frequency and Fermi velocity", "method": {"name": "r²SCAN", "program": "The DFT code and BoltzTraP2 26.3.1", "known_error": "In our tests on 28 metals, its plasma frequencies missed the measured ones by 13% in the median and were mostly too high, most of all in the magnets Fe and FeSn, at 1.7 and 2.6 times the measured."}, "notes": ["BoltzTraP2 interpolated the bands from 670 irreducible k-points. The sums over the Fermi surface are at 300 K, without spin–orbit coupling. The plasma frequency is Drude's, unscreened. All electrons are taken to have one mean free path λ, which isn't calculated. Correlations that make electrons heavier are left out."], "structure": {"cell": {"a": 3.589, "c": 16.644}, "sites": [["Ca", "1a", 0, 0, 0], ["Ca", "2g", 0, 0, 0.2077], ["Ca", "2h", 0.5, 0.5, 0.397], ["Cu", "1b", 0, 0, 0.5], ["Cu", "2h", 0.5, 0.5, 0.1051]], "relaxed_in": "r²SCAN", "starting_structure": "a calculated one from the Alexandria database"}, "values": {"plasma_frequency_eV": 4.55, "rms_fermi_velocity_1e5_m_per_s": 5.13, "resistivity_times_mean_free_path_1e-16_ohm_m2": 13.7, "lowest_plasma_frequency_eV": 4.49, "highest_plasma_frequency_eV": 4.67, "resistivity_times_mean_free_path_along_best_axis_1e-16_ohm_m2": 13.0, "resistivity_times_mean_free_path_along_worst_axis_1e-16_ohm_m2": 15.4}, "ground_state": {"method": "r²SCAN", "program": "dft", "energy_above_hull_meV_per_atom": 88, "magnetic_order": "none"}, "notes_on_the_results": {"notes": ["The plasma frequency is 4.49 eV in the ab plane and 4.67 along c, with a root mean square of 4.55. On their own k-mesh, these sums have 0.81 states per eV and atom at the Fermi level.", "The resistivity times λ is 13.0 × 10⁻¹⁶ Ω m² in the ab plane and 15.4 along c, with a harmonic mean of 13.7.", "The remaining notes are on the crystal's structure and ground state.", "Another structure of this formula, one built by analogy in space group I4/mcm, lies 56 meV per atom below the crystal."]}, "run_times": {"this_property": ["r²SCAN single point with band energies (8 atoms, 256 k-points, bands at 45 k-points): 26 s on 4 vCPUs (Intel Xeon).", "r²SCAN single point with band energies, 6 runs (8 atoms, 256 k-points): from 4 s (bands at 110 k-points) to 20 s (bands at 320 k-points) on 16 vCPUs, summing to 68 s.", "BoltzTraP2, band interpolation and Boltzmann transport, 4 runs (8 atoms, 8 bands): from 10 s (255 irreducible k-points) to 18 s (670 irreducible k-points) on 4 vCPUs (AMD EPYC), summing to 50 s.", "Together these used 23 vCPU-minutes."]}}